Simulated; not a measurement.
{"formula": "CuCr4SnSe8", "space_group": "F-43m", "property": "magnetic moments under pressure", "method": {"name": "r²SCAN, from cells of slightly less and more volume with the shape and atoms relaxed, at 0 K", "program": "dft", "known_error": "In our tests of r²SCAN on three strongly magnetic metals, the net moment's fall with pressure was within 12% of the measured one in two of them, but three times too small in YFe₂, and in 29 crystals whose d ln m/d ln V was 1 or more, another meta-GGA found no magnetic order in half, and typically differed by a factor of two in the rest."}, "notes": ["The values leave out spin–orbit coupling.", "The remaining notes are on the crystal's structure and ground state.", "Without a U, r²SCAN can turn an insulating sulfide or selenide with moments into a metal, as r²SCAN did GaV₄S₈ in our tests, though most such metals had no gap in HSE06 either.", "r²SCAN can give a metal moments that are too large, or that the real one lacks, and can choose the wrong order."], "structure": {"cell": {"a": 10.699}, "sites": [["Cu", "4a", 0, 0, 0], ["Cr", "16e", 0.6301, 0.6301, 0.6301], ["Sn", "4c", 0.25, 0.25, 0.25], ["Se", "16e", 0.3915, 0.3915, 0.3915], ["Se", "16e", 0.8669, 0.8669, 0.8669]], "relaxed_in": "r²SCAN", "starting_structure": "a calculated one, made by putting other elements into a structure from the Materials Project or the Crystallography Open Database and relaxing it with the learned potential PET-OMat"}, "values": {"log_moment_slope_with_log_volume": 0.55, "hydrostatic_bulk_modulus_GPa": 70.0}, "ground_state": {"method": "r²SCAN", "program": "dft", "energy_above_hull_meV_per_atom": 19, "magnetic_order": "ferromagnetic"}, "notes_on_the_results": {"notes": ["With 2% less and more volume (steps of 0.02 in ln V), and the shape and atoms relaxed, in the same magnetic order, the pressure changes by +1.46 and −1.34 GPa, which is a bulk modulus of 70.0 GPa.", "The integral of the spin density's size, which is 1.05 μB per atom, changes by −1.11% when squeezed and by +1.07% when stretched, so d ln m/d ln V is 0.55. The net moment changes by −0.035 and +0.012 μB per formula unit."]}, "run_times": {"this_property": ["r²SCAN relaxation in a fixed cell, 3 runs (14 atoms, 7×7×7 k-mesh, spin-polarised): from 36 s (2 steps) to 56 s (4 steps) on 16 vCPUs (AMD EPYC), summing to 2.4 min."]}}